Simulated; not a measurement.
{"formula": "NiSn6Bi", "space_group": "C2/m", "property": "plasma frequency and Fermi velocity", "method": {"name": "r²SCAN", "program": "The DFT code and BoltzTraP2 26.3.1", "known_error": "In our tests on 28 metals, its plasma frequencies missed the measured ones by 13% in the median and were mostly too high, most of all in the magnets Fe and FeSn, at 1.7 and 2.6 times the measured."}, "notes": ["BoltzTraP2 interpolated the bands from 2471 irreducible k-points. The sums over the Fermi surface are at 300 K, without spin–orbit coupling. The plasma frequency is Drude's, unscreened. All electrons are taken to have one mean free path λ, which isn't calculated. Correlations that make electrons heavier are left out.", "The remaining notes are on the crystal's structure and ground state.", "r²SCAN puts grey tin, the reference for Sn, about 0.1 eV per atom too far below white tin, the metal (against the real difference in Mehl et al., arXiv:2010.07168). So a metal's formation energy can be about 0.1 eV too high for each Sn atom, as our fit to measured intermetallics also finds, with a wide scatter. That changes its energy above the hull only where elemental Sn is a competing phase."], "values": {"plasma_frequency_eV": 3.49, "rms_fermi_velocity_1e5_m_per_s": 5.68, "resistivity_times_mean_free_path_1e-16_ohm_m2": 24.9, "lowest_plasma_frequency_eV": 3.36, "highest_plasma_frequency_eV": 3.68, "resistivity_times_mean_free_path_along_best_axis_1e-16_ohm_m2": 23.1, "resistivity_times_mean_free_path_along_worst_axis_1e-16_ohm_m2": 26.7}, "structure": {"cell": {"a": 13.939, "b": 9.435, "c": 9.712, "beta": 133.53}, "sites": [["Ni", "4e", 0.25, 0.25, 0], ["Sn", "4i", 0.1004, 0, 0.2287], ["Sn", "4i", 0.2006, 0, 0.0419], ["Sn", "8j", 0.0346, 0.3429, 0.8849], ["Sn", "8j", 0.1409, 0.1566, 0.6773], ["Bi", "4f", 0.25, 0.25, 0.5]], "relaxed_in": "r²SCAN", "starting_structure": "a calculated one from the Alexandria database"}, "ground_state": {"method": "r²SCAN", "program": "dft", "energy_above_hull_meV_per_atom": 142, "magnetic_order": "none"}, "notes_on_the_results": {"notes": ["The plasma frequency is 3.68 eV along b, 3.42 at 14° from the normal to the bc plane and 3.36 at 14° from c, with a root mean square of 3.49. On their own k-mesh, these sums have 0.42 states per eV and atom at the Fermi level.", "The resistivity times λ is 23.1 × 10⁻¹⁶ Ω m² along b, 25.1 at 15° from the normal to the bc plane and 26.7 at 15° from c, with a harmonic mean of 24.9."]}, "run_times": {"this_property": ["r²SCAN single point with band energies, 10 runs (16 atoms, 105 k-points): from 15 s (bands at 55 k-points) to 3.7 min (bands at 1,236 k-points) on 16 vCPUs, summing to 21 min.", "BoltzTraP2, band interpolation and Boltzmann transport, 5 runs (16 atoms, 7 bands): from 5 s (55 irreducible k-points) to 47 s (2,471 irreducible k-points) on 4 vCPUs (Intel Xeon), summing to 73 s.", "Together these used 5.7 vCPU-hours."]}}